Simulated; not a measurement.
{"formula": "Mo5Cr", "space_group": "Cmmm", "property": "orbital make-up of the electronic states", "method": {"name": "r²SCAN, with Löwdin's projections of the states", "program": "our DFT code", "known_error": "In our tests on 61 crystals, our DFT code and VASP agreed within 0.05 eV on a centre and 1 point on a share nine times in ten, but another choice of orbitals often changes a share by 10 to 60% of itself, and typically moves a centre by 0.1 eV, or by 0.3 for an early metal's d and 0.7 for a metal's p."}, "notes": ["Our DFT code projects the states on free atoms' orbitals, made orthogonal by Löwdin's method, and our own script averages over energy, so counts and shares are approximate.", "A shell's centre is the mean energy of the middle 80% of its filled states, over all its element's atoms, and its marks are the means around their 10% and 90% points. Its count includes its share of the bonds, so a formally empty shell has one too.", "Energies are from the Fermi level, and states are counted down to −17 eV. A shell may have gaps between its marks, so its centre is a mean and needn't be a level. Weight in a distant band can pull a mark far out, and the centre too.", "Densities of states are of both spins, and are converged to about 5%, except beside narrow peaks and in dips. Those at the Fermi level are averaged over about 0.1 eV, so beside a steep edge they take in its tail.", "The rest of the states lies in shells that aren't named, such as most elements' outer s, or in no orbital, as between the atoms. Most metals' empty p shells aren't projected on, so their neighbours' counts and shares take in part of that weight.", "The remaining notes are on the crystal's structure and ground state.", "r²SCAN puts the magnetic metals Cr, Fe and Co too low in energy beside many of their compounds, so one that has been made can seem unstable, most of all where that element is among its competing phases.", "r²SCAN can give a metal moments that are too large, or that the real one lacks, and can choose the wrong order."], "structure": {"cell": {"a": 3.119, "b": 13.205, "c": 4.402}, "sites": [["Mo", "2a", 0, 0, 0], ["Mo", "4i", 0, 0.3357, 0], ["Mo", "4j", 0, 0.1655, 0.5], ["Cr", "2c", 0.5, 0, 0.5]], "relaxed_in": "r²SCAN", "starting_structure": "a calculated one from the Alexandria database"}, "values": {"filled_shells": {"Mo 4d": {"electrons_per_atom": 5.2, "centre_eV": -2.93, "lower_mark_eV": -4.7, "upper_mark_eV": -1.1}, "Cr 3d": {"electrons_per_atom": 5.0, "centre_eV": -2.25, "lower_mark_eV": -4.0, "upper_mark_eV": -0.8}}, "states_at_the_fermi_level_per_eV_per_atom": 0.45, "mean_states_per_eV_per_atom_in_ranges_from_the_fermi_level": {"−1.5 to 0 eV": 0.72, "−0.3 to 0 eV": 0.47, "0 to 0.3 eV": 0.51, "0 to 1.5 eV": 1.03}, "shares_at_the_fermi_level_percent": {"Mo 4d": 68, "Cr 3d": 18, "the rest": 15}, "states_at_the_fermi_level_per_eV_per_atom_of_its_element": {"Mo 4d": 0.37, "Cr 3d": 0.48}}, "ground_state": {"method": "r²SCAN", "program": "our DFT code", "energy_above_hull_meV_per_atom": 86, "magnetic_order": "antiferromagnetic"}, "notes_on_the_results": {"notes": ["Within 1.5 eV of the Fermi level the density of states, per eV and atom and averaged over about 0.1 eV, is highest (1.32) at the lower end of that range. Within 1.5 eV of the Fermi level it is lowest (0.45) at +0.05 eV."]}, "run_times": {"this_property": ["Our DFT code, r²SCAN single point with density of states (12 atoms, 264 k-points, 1,575-point k-mesh for the density of states, spin-polarised): 45 s on 16 vCPUs (AMD EPYC)."]}}